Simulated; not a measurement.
{"property": "the formation energy and dipole of a step, from a vicinal face", "crystal": "CoSi₂, in the fluorite structure", "terrace": "(111)", "step": "the open step along [11-2]", "vicinal_face": "(153)", "PBEsol_sizes_ang": {"terraces' width": 5.64, "step's period": 6.51, "step's height": 3.07}, "series": ["The open step along [11-2] on CoSi₂(111), by the terraces' width", "The open step along [11-2] between (111) terraces, on the (153) faces of fluorite crystals, by the crystal"], "method": "Plane-wave PAW DFT in VASP 6.6.1, in r²SCAN+rVV10, PBEsol, RPBE and LDA, with the datasets Si and Co (made for PBE), a cutoff of 400 eV and 0.3 eV of first-order Methfessel–Paxton smearing, from which the energies are extrapolated to none. In rVV10, b is 11.95. PBEsol relaxed the atoms, keeping their symmetry, until no force passed 0.010 eV/Å, with rough real-space projectors and 21 k-points in the whole zone. Each method's energy is a single point on that structure, stretched to the method's own bulk lattice, on 96 k-points in PBEsol and as dense a mesh in the others. Each slab's energy includes a small correction for the truncation of its Ewald sum. The runs have no spin. There is no spin–orbit, zero-point or thermal term. No reconstruction was tried, though some real faces and edges have one.", "definitions": "A vicinal face is a regular staircase of terraces and steps, each one layer high. The step's energy is the face's energy less that of its terraces, for each period or length of step, so it includes the steps' interaction at this spacing. The terraces' part is read from a straight line through the energies of relaxed flat slabs of 3 to 8 layers, whose single points have 867 k-points, at as many Co atoms for the area projected on the terrace. That fit, and the mean that gives the terrace's work function, weight the thicker slabs more. A layer is the three atomic planes Si–Co–Si, and the terrace ends in a whole one. The edge can end at different rows of atoms, and 3 such endings are given, from the lowest in PBEsol up. Each is the one that lacks fewest neighbours for its composition, of those in which each of the layer's planes ends in a whole row. Compositions that are off by 1.5 atoms or more in each period weren't tried, nor edges with a singly bonded atom. No edge with partly filled rows or swapped atoms was tried. An edge with more or less Si has an energy that depends on the chemical potentials. It's given midway between the limits that the pure elements set at 0 K, and at each limit, though other compounds may narrow that range. The dipole is the fall in the work function from the flat terrace's, times the face's area for each period of step and the vacuum's permittivity, and is positive with its positive end outward. Each slab was cut from the bulk crystal with a centre of inversion, so that its two faces are alike, and no atom is held. Lengths are in Å, and atoms are listed from the outermost in. Neighbours are those within 2.76 Å as cut. An atom's move and the mean change in its distances to them are from the slab as cut. Its d centre is the mean energy of its filled d states, relative to the Fermi level.", "known_errors": "This method missed our check against 13 measured step energies, some of which are free energies at high temperature. r²SCAN+rVV10's median error was 17% (PBEsol 11%, LDA 14%, RPBE 41%), within our mark of 20%, but only 61% of clearly different pairs came in the right order, where we asked for 80%. Its eight values on Cu, Ag, Pt and Pb were all within 20%, and two on TiN(100) within 31%. On Nb(110) it was five times the measured value, whose surface probably held oxygen. Its dipoles were 28% under the measured one on Cu(111), and 76% under on Pt(111). In PBEsol tests, steps' energies on Cu(111), Cu(100), Ru(0001), Mo(110) and Ir(111) stayed within ±1.5% in slabs 16 to 24 Å thick. Al's were up to 17% higher at 18 Å than at 24 Å with a denser k-mesh and wider smearing, and their dipoles were up to 3.5 times as large, or of the other sign. From 24 to 36 Å, four of Al's then stayed within ±3%, though their dipoles still moved by 10 to 28%. One on Ir(110) varied by ±9% from 18 to 30 Å, one on Pb(100) by ±10% from 18 to 24 Å, and one on Pb(111) by ±13% from 18 to 36 Å. On wide terraces of Cu and Ag, a k-mesh 1.7 times as dense each way moved them by 1 to 3%. Relaxing in each method moved those on Cu, Ru, Mo and TiN(100) by at most 0.5%. None of 13 steps found a lower structure when shaken in a cell twice as long.", "endings": [{"ending": "the first, in which the atom with fewest neighbours is Si, with 5, and each period has 1 more Si atom than the crystal and its terraces would have", "step_energy_meV_per_period": {"r²SCAN+rVV10": 1443, "PBEsol": 1405, "RPBE": 1266, "LDA": 1473}, "step_energy_meV_per_ang": {"r²SCAN+rVV10": 222.0, "PBEsol": 215.9, "RPBE": 191.9, "LDA": 227.6}, "agreement": "The methods agree on its sign, and their range is 15% of their mean.", "step_energy_at_the_Co-rich_limit_meV_per_period": {"r²SCAN+rVV10": 1767, "PBEsol": 1843, "RPBE": 1583, "LDA": 1935}, "step_energy_at_the_Si-rich_limit_meV_per_period": {"r²SCAN+rVV10": 1119, "PBEsol": 967, "RPBE": 948, "LDA": 1012}, "changes_in_PBEsol's_energy_per_period_in_numerical_checks": {"a slab about 13 Å thick in place of 18": "-19 meV (1%)", "a k-mesh about 1.25 times as coarse each way": "+2 meV (0%)", "the two flat slabs of the nearest thicknesses in place of the line through all": "-1 meV (0%)"}, "trial_with_spin": "In r²SCAN+rVV10, on the relaxation's k-mesh and begun with 1 μB on each transition-metal atom, the thinner slab kept no moment over 0.05 μB.", "vicinal_face's_surface_energy_J_per_m2": {"r²SCAN+rVV10": 2.272, "PBEsol": 2.077, "RPBE": 1.657, "LDA": 2.171}, "vicinal_face's_work_function_eV": {"r²SCAN+rVV10": 5.0, "PBEsol": 4.9, "RPBE": 4.76, "LDA": 5.05}, "step_dipole_debye_per_period": {"r²SCAN+rVV10": 0.321, "PBEsol": 0.259, "RPBE": 0.26, "LDA": 0.248}, "change_in_PBEsol's_dipole_on_the_thinner_slab": "+0.015 debye (6%)", "in_PBEsol": {"missing_neighbours_per_period_beyond_the_terraces'": 4.0, "fall_in_the_step's_energy_by_relaxation_meV_per_period": 132, "slab": {"face": "(153)", "atoms": {"Si": 36, "Co": 17}, "thickness_in_the_terrace's_layers": 5.7, "cell_ang": [[6.508, 0.0, 0.0], [1.085, 6.417, 0.0], [0.0, 0.0, 27.7]], "upper_face's_atoms_that_lack_neighbours": ["Si at -0.06 0.05 21.49; 5 neighbours; moved by -0.06 +0.05 -0.22; bonds -4.0%", "Si at 5.33 2.36 21.15; 6 neighbours; moved by -0.09 -0.02 -0.11; bonds -2.1%", "Co at 4.31 0.38 21.01; 6 neighbours; moved by -0.03 +0.02 -0.03; bonds -1.4%; d centre -2.08 eV", "Si at 4.35 4.78 20.77; 7 neighbours; moved by +0.01 +0.01 -0.04; bonds -0.6%", "Si at 2.14 0.77 20.39; 8 neighbours; moved by -0.03 +0.03 +0.03; bonds -0.4%", "Co at 2.17 5.09 20.20; 7 neighbours; moved by +0.00 -0.04 +0.06; bonds +0.0%; d centre -2.21 eV", "Si at 1.10 3.09 19.99; 8 neighbours; moved by +0.01 -0.02 +0.07; bonds +0.5%"]}}}, {"ending": "the second, in which the atom with fewest neighbours is Si, with 5, and each period has no excess of either element", "step_energy_meV_per_period": {"r²SCAN+rVV10": 1916, "PBEsol": 1901, "RPBE": 1539, "LDA": 2006}, "step_energy_meV_per_ang": {"r²SCAN+rVV10": 294.8, "PBEsol": 292.1, "RPBE": 233.4, "LDA": 309.9}, "agreement": "The methods agree on its sign, and their range is 25% of their mean.", "changes_in_PBEsol's_energy_per_period_in_numerical_checks": {"a slab about 13 Å thick in place of 18": "-11 meV (1%)", "a k-mesh about 1.25 times as coarse each way": "+1 meV (0%)", "the two flat slabs of the nearest thicknesses in place of the line through all": "-29 meV (2%)"}, "trial_with_spin": "In r²SCAN+rVV10, on the relaxation's k-mesh and begun with 1 μB on each transition-metal atom, the thinner slab kept no moment over 0.05 μB.", "vicinal_face's_surface_energy_J_per_m2": {"r²SCAN+rVV10": 2.454, "PBEsol": 2.267, "RPBE": 1.759, "LDA": 2.378}, "vicinal_face's_work_function_eV": {"r²SCAN+rVV10": 5.06, "PBEsol": 4.98, "RPBE": 4.79, "LDA": 5.16}, "step_dipole_debye_per_period": {"r²SCAN+rVV10": 0.254, "PBEsol": 0.168, "RPBE": 0.227, "LDA": 0.12}, "change_in_PBEsol's_dipole_on_the_thinner_slab": "+0.030 debye (18%)", "in_PBEsol": {"missing_neighbours_per_period_beyond_the_terraces'": 4.0, "fall_in_the_step's_energy_by_relaxation_meV_per_period": 28, "slab": {"face": "(153)", "atoms": {"Si": 36, "Co": 18}, "thickness_in_the_terrace's_layers": 6.0, "cell_ang": [[6.508, 0.0, 0.0], [1.085, 6.417, 0.0], [0.0, 0.0, 27.7]], "upper_face's_atoms_that_lack_neighbours": ["Si at 0.51 3.20 21.59; 5 neighbours; moved by -0.03 +0.00 -0.12; bonds -2.5%", "Co at 5.99 1.18 21.45; 5 neighbours; moved by +0.03 -0.01 -0.03; bonds -1.2%; d centre -1.76 eV", "Si at 6.01 5.54 21.21; 7 neighbours; moved by +0.04 -0.05 -0.05; bonds -0.9%", "Si at 3.89 1.49 20.76; 7 neighbours; moved by +0.09 -0.07 -0.05; bonds -1.2%", "Co at 3.80 5.95 20.64; 6 neighbours; moved by +0.01 -0.01 +0.05; bonds +0.0%; d centre -1.91 eV", "Si at 2.69 3.94 20.45; 8 neighbours; moved by -0.03 +0.00 +0.08; bonds +0.9%", "Si at 1.63 6.31 19.93; 9 neighbours; moved by +0.00 -0.02 +0.02; bonds -0.2%"]}}}, {"ending": "the third, in which the atom with fewest neighbours is Co, with 4, and each period has 1 fewer Si atom than the crystal and its terraces would have", "step_energy_meV_per_period": {"r²SCAN+rVV10": 2308, "PBEsol": 2258, "RPBE": 1737, "LDA": 2394}, "step_energy_meV_per_ang": {"r²SCAN+rVV10": 355.1, "PBEsol": 347.1, "RPBE": 263.4, "LDA": 369.8}, "agreement": "The methods agree on its sign, and their range is 30% of their mean.", "step_energy_at_the_Co-rich_limit_meV_per_period": {"r²SCAN+rVV10": 1984, "PBEsol": 1821, "RPBE": 1420, "LDA": 1932}, "step_energy_at_the_Si-rich_limit_meV_per_period": {"r²SCAN+rVV10": 2632, "PBEsol": 2696, "RPBE": 2055, "LDA": 2856}, "changes_in_PBEsol's_energy_per_period_in_numerical_checks": {"a slab about 13 Å thick in place of 18": "-8 meV (0%)", "a k-mesh about 1.25 times as coarse each way": "+2 meV (0%)", "the two flat slabs of the nearest thicknesses in place of the line through all": "-29 meV (1%)"}, "trial_with_spin": "In r²SCAN+rVV10, on the relaxation's k-mesh and begun with 1 μB on each transition-metal atom, the thinner slab kept no moment over 0.05 μB.", "vicinal_face's_surface_energy_J_per_m2": {"r²SCAN+rVV10": 2.605, "PBEsol": 2.405, "RPBE": 1.833, "LDA": 2.528}, "vicinal_face's_work_function_eV": {"r²SCAN+rVV10": 4.54, "PBEsol": 4.49, "RPBE": 4.3, "LDA": 4.69}, "step_dipole_debye_per_period": {"r²SCAN+rVV10": 0.827, "PBEsol": 0.709, "RPBE": 0.781, "LDA": 0.633}, "change_in_PBEsol's_dipole_on_the_thinner_slab": "-0.003 debye (0%)", "in_PBEsol": {"missing_neighbours_per_period_beyond_the_terraces'": 4.0, "fall_in_the_step's_energy_by_relaxation_meV_per_period": 135, "slab": {"face": "(153)", "atoms": {"Co": 18, "Si": 34}, "thickness_in_the_terrace's_layers": 6.0, "cell_ang": [[6.508, 0.0, 0.0], [1.085, 6.417, 0.0], [0.0, 0.0, 27.3]], "upper_face's_atoms_that_lack_neighbours": ["Co at 5.93 1.22 21.16; 4 neighbours; moved by -0.04 +0.03 -0.12; bonds -3.0%; d centre -1.59 eV", "Si at 5.95 5.71 20.87; 6 neighbours; moved by -0.02 +0.12 -0.19; bonds -3.6%", "Si at 3.79 1.57 20.56; 7 neighbours; moved by -0.01 +0.01 -0.05; bonds -1.4%", "Co at 3.76 6.00 20.39; 6 neighbours; moved by -0.03 +0.04 +0.00; bonds -0.7%; d centre -2.00 eV", "Si at 2.73 3.95 20.11; 7 neighbours; moved by +0.02 +0.00 -0.05; bonds -0.6%", "Si at 1.62 6.35 19.70; 9 neighbours; moved by -0.01 +0.03 -0.01; bonds -0.8%", "Co at 7.04 4.27 19.56; 7 neighbours; moved by -0.01 -0.04 +0.07; bonds +0.2%; d centre -2.18 eV", "Si at 5.97 2.30 19.23; 9 neighbours; moved by +0.00 +0.01 -0.04; bonds -0.7%"]}}}], "terrace's_surface_energy_J_per_m2": {"r²SCAN+rVV10": 1.955, "PBEsol": 1.751, "RPBE": 1.348, "LDA": 1.822}, "terrace's_work_function_eV": {"r²SCAN+rVV10": 5.29, "PBEsol": 5.13, "RPBE": 4.99, "LDA": 5.27}, "crystal's_formation_energy_eV_per_formula_unit": {"r²SCAN+rVV10": -1.3, "PBEsol": -1.75, "RPBE": -1.27, "LDA": -1.85}, "bulk_lattices_ang": {"r²SCAN+rVV10": {"a": 5.307}, "PBEsol": {"a": 5.313}, "RPBE": {"a": 5.385}, "LDA": {"a": 5.287}}, "run_times": ["r²SCAN+rVV10 fit of a bulk lattice, in VASP, 3 runs (2 to 3 atoms): 133 to 2,502 s each on 16 vCPUs (AMD EPYC, Intel Xeon).", "PBEsol fit of a bulk lattice, in VASP, 3 runs (2 to 3 atoms): 43 to 775 s each on 16 vCPUs (AMD EPYC).", "RPBE fit of a bulk lattice, in VASP, 3 runs (2 to 3 atoms): 58 to 839 s each on 16 vCPUs (AMD EPYC).", "LDA fit of a bulk lattice, in VASP, 3 runs (2 to 3 atoms): 46 to 757 s each on 16 vCPUs (AMD EPYC).", "PBEsol relaxation of a slab, in VASP, 6 runs (37 to 54 atoms): 282 to 754 s each on 32 vCPUs (AMD EPYC, Intel Xeon).", "r²SCAN+rVV10 single point of a slab, in VASP, 6 runs (37 to 54 atoms): 384 to 3,613 s each on 32 vCPUs (AMD EPYC, Intel Xeon).", "PBEsol relaxation of a slab, in VASP, 6 runs (9 to 24 atoms): 141 to 1,016 s each on 16 vCPUs (AMD EPYC, Intel Xeon).", "r²SCAN+rVV10 single point of a slab, in VASP, 7 runs (9 to 24 atoms): 230 to 1,472 s each on 16 vCPUs (AMD EPYC, Intel Xeon).", "PBEsol single point of a slab, in VASP, 9 runs (37 to 54 atoms): 654 to 1,898 s each on 32 vCPUs (AMD EPYC, Intel Xeon).", "PBEsol single point of a slab, in VASP, 6 runs (9 to 24 atoms): 120 to 585 s each on 16 vCPUs (AMD EPYC, Intel Xeon).", "RPBE single point of a slab, in VASP, 3 runs (52 to 54 atoms): 1,600 to 2,295 s each on 32 vCPUs (AMD EPYC).", "RPBE single point of a slab, in VASP, 6 runs (9 to 24 atoms): 90 to 521 s each on 16 vCPUs (AMD EPYC, Intel Xeon).", "LDA single point of a slab, in VASP, 3 runs (52 to 54 atoms): 1,414 to 1,529 s each on 32 vCPUs (AMD EPYC).", "LDA single point of a slab, in VASP, 6 runs (9 to 24 atoms): 70 to 552 s each on 16 vCPUs (AMD EPYC, Intel Xeon)."]}